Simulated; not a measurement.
{"series": "interstitial H in a stack of Al₂O₃ on 4H-SiC(0001), by its depth at interface 2, the C face, (000-1), of 4H-SiC under Al₂O₃", "what_changes": "its depth, and with it the local bonds and strain, and the potential of any built-in field, which in a glass is an accident of this small cell", "about": "These values are gathered from the members' own records, and the series may have further members that aren't given here. A pair of members is compared in the methods that have both. The methods disagree on it if two put it in opposite orders, each by more than any stated margin, and it's otherwise too close to tell if one is within that margin. Signs are counted likewise. A percentage is null where the mean size is within the margin. Agreement between methods doesn't show that they're right.", "quantities": [{"quantity": "the formation energy of charge +1, in eV, with atoms exchanged with their elements and the Fermi level at the valence edge of 4H-SiC", "methods_and_checks": ["Plane-wave PAW DFT, with waves that fade out about a cutoff of 510 eV and end at 561, the one k-point (¼, ¼, ¼) and 0.01 eV of Gaussian smearing. The meta-GGA r²SCAN and the screened hybrid HSE06 each relaxed all the atoms, at a fixed lattice. Each cell is a periodic stack of 200 to 350 atoms or so, and a charge's images are corrected for in a model of layered dielectrics. Each charge has the lowest form that a search found near that site with the charge kept at the defect. Where a level lies outside the stack's gap, one of its charges is only metastable, and may lie several eV over a form that gives its carrier to the bands. A layer's band edges are calculated apart, in the same functional on a k-mesh, and lined up by the potential at its inner atoms. They are the bulk material's, and lack a thin layer's confinement, though a monolayer's are those of the lone sheet. A crystal's have r²SCAN's shift from spin–orbit coupling, which nothing else has, and a glass's lie in the tails of its bands. Against 10 measured levels of dangling bonds at Si and SiC under SiO₂, HSE06 was 0.58 eV off on average (28% of the gap). That failed our check, as it did no better between like cases than predicting no change. On Si its +1/0 levels were on average 0.31 eV too low (28%), and its 0/−1 levels 0.13 eV too high (12%). On SiC those of a C adatom over a second-layer C, which may not be the measured centre, were 2.01 eV too high (62%). On the hollow site, which was tried afterwards, its +1/0 level was 0.43 eV too low (13%), and its 0/−1 level 0.92 eV too high (28%). Against 46 measured levels of main-group defects in bulk crystals, placed in the middle of such stacks' channels, HSE06 gave a value for 43, and was 0.13 eV off on average (7% of the gap). That missed our marks, but beat predicting no change between like cases. Against 24 measured levels of transition metals placed likewise, HSE06 was 0.18 eV off on average (13% of the gap). That passed our check. Against 9 measured levels in insulators, which are less surely assigned, HSE06 gave a value for 7, and was 0.54 eV off on average (8% of the insulator's calculated gap), mostly too low. That missed our marks, but beat predicting no change between like cases. Against 36 measured valence offsets at insulators, HSE06 was 0.73 eV off on average (36% of their size), mostly too low. That missed our marks, but beat predicting no change between like cases. HSE06's isotropic hyperfine couplings were a median of 22% from 9 measured ones. That missed our marks, but beat predicting no change between like cases. On Al₂O₃ on 4H-SiC(0001): The disorder of so small a cell leaves a built-in field of about 0.9 V/nm in the film, in HSE06, which shifts its levels with depth."], "members": [{"member": "4.6 Å into the amorphous Al₂O₃ from interface 2, the C face, (000-1), of 4H-SiC under Al₂O₃ (started beside O250)", "note": "In HSE06 these atoms have left their sites in the clean stack, by up to 1.6 Å: in charge −1, O171. The energies and levels of such a charge include that rearrangement. In HSE06's charge −1 the H is no atom or hydride, but still a proton on an anion, and each electron beyond charge +1 lies on the stack's own atoms beside it. A cell of twice the area moves HSE06's energy of charge +1 by -0.39 eV, so the values aren't converged to better than that. ", "r²SCAN": 0.01}, {"member": "4.0 Å into the amorphous Al₂O₃ from interface 2, the C face, (000-1), of 4H-SiC under Al₂O₃ (started beside O206)", "note": "In charge +1 the atoms ended in different forms in HSE06 and r²SCAN, so part of their difference is one of structure. In HSE06's charge 0 the H is no atom or hydride, but still a proton on an anion, and each electron beyond charge +1 lies on the stack's own atoms beside it.", "HSE06": -1.46, "HISS": -1.83}, {"member": "3.8 Å into the amorphous Al₂O₃ from interface 2, the C face, (000-1), of 4H-SiC under Al₂O₃ (started beside O178)", "note": "In HSE06 these atoms have left their sites in the clean stack, by up to 1.6 Å: in charge +1, Al183. The energies and levels of such a charge include that rearrangement. In HSE06's charge −1 the H is no atom or hydride, but still a proton on an anion, and each electron beyond charge +1 lies on the stack's own atoms beside it. ", "HSE06": -1.5, "HISS": -1.8, "r²SCAN": -0.94}, {"member": "0.3 Å into the amorphous Al₂O₃ from interface 2, the C face, (000-1), of 4H-SiC under Al₂O₃ (started beside C7)", "note": "In HSE06 these atoms have left their sites in the clean stack, by up to 2.0 Å: in charge −1, O170 and O282. The energies and levels of such a charge include that rearrangement. In HSE06's charge 0 the H is no atom or hydride, but still a proton on an anion, and each electron beyond charge +1 lies on the stack's own atoms beside it.", "HSE06": -1.39, "HISS": -1.78, "r²SCAN": -0.92}, {"member": "0.2 Å into the amorphous Al₂O₃ from interface 2, the C face, (000-1), of 4H-SiC under Al₂O₃ (started beside O166)", "note": "In HSE06 these atoms have left their sites in the clean stack, by up to 3.3 Å: in charge +1 and −1, O166. The energies and levels of such a charge include that rearrangement. In charge −1 the atoms ended in different forms in HSE06 and r²SCAN, so part of their difference is one of structure. In HSE06's charge −1 the stack has rebonded well beyond the defect, and an atom over 5 Å away has moved by over 1 Å. Its energy and levels include that rearrangement. A cell of twice the area moves HSE06's energy of charge +1 by +0.33 eV and −1 by +0.37 eV, so the values aren't converged to better than that. ", "HSE06": -1.7, "HISS": -2.14, "r²SCAN": -1.1}, {"member": "2.5 Å into the 4H-SiC from interface 2, the C face, (000-1), of 4H-SiC under Al₂O₃ (started beside C38)", "HSE06": 0.3, "HISS": -0.03, "r²SCAN": 0.66}, {"member": "5.6 Å into the 4H-SiC from interface 2, the C face, (000-1), of 4H-SiC under Al₂O₃ (started beside C69)", "note": "In charge +1 the atoms ended in different forms in HSE06 and r²SCAN, so part of their difference is one of structure.", "HSE06": 0.59, "HISS": 0.34, "r²SCAN": 1.02}]}, {"quantity": "the formation energy of charge −1, in eV, with atoms exchanged with their elements and the Fermi level at the valence edge of 4H-SiC", "methods_and_checks": ["Plane-wave PAW DFT, with waves that fade out about a cutoff of 510 eV and end at 561, the one k-point (¼, ¼, ¼) and 0.01 eV of Gaussian smearing. The meta-GGA r²SCAN and the screened hybrid HSE06 each relaxed all the atoms, at a fixed lattice. Each cell is a periodic stack of 200 to 350 atoms or so, and a charge's images are corrected for in a model of layered dielectrics. Each charge has the lowest form that a search found near that site with the charge kept at the defect. Where a level lies outside the stack's gap, one of its charges is only metastable, and may lie several eV over a form that gives its carrier to the bands. A layer's band edges are calculated apart, in the same functional on a k-mesh, and lined up by the potential at its inner atoms. They are the bulk material's, and lack a thin layer's confinement, though a monolayer's are those of the lone sheet. A crystal's have r²SCAN's shift from spin–orbit coupling, which nothing else has, and a glass's lie in the tails of its bands. Against 10 measured levels of dangling bonds at Si and SiC under SiO₂, HSE06 was 0.58 eV off on average (28% of the gap). That failed our check, as it did no better between like cases than predicting no change. On Si its +1/0 levels were on average 0.31 eV too low (28%), and its 0/−1 levels 0.13 eV too high (12%). On SiC those of a C adatom over a second-layer C, which may not be the measured centre, were 2.01 eV too high (62%). On the hollow site, which was tried afterwards, its +1/0 level was 0.43 eV too low (13%), and its 0/−1 level 0.92 eV too high (28%). Against 46 measured levels of main-group defects in bulk crystals, placed in the middle of such stacks' channels, HSE06 gave a value for 43, and was 0.13 eV off on average (7% of the gap). That missed our marks, but beat predicting no change between like cases. Against 24 measured levels of transition metals placed likewise, HSE06 was 0.18 eV off on average (13% of the gap). That passed our check. Against 9 measured levels in insulators, which are less surely assigned, HSE06 gave a value for 7, and was 0.54 eV off on average (8% of the insulator's calculated gap), mostly too low. That missed our marks, but beat predicting no change between like cases. Against 36 measured valence offsets at insulators, HSE06 was 0.73 eV off on average (36% of their size), mostly too low. That missed our marks, but beat predicting no change between like cases. HSE06's isotropic hyperfine couplings were a median of 22% from 9 measured ones. That missed our marks, but beat predicting no change between like cases. On Al₂O₃ on 4H-SiC(0001): The disorder of so small a cell leaves a built-in field of about 0.9 V/nm in the film, in HSE06, which shifts its levels with depth."], "members": [{"member": "4.5 Å into the amorphous Al₂O₃ from interface 2, the C face, (000-1), of 4H-SiC under Al₂O₃ (started beside O206)", "note": "In charge +1 the atoms ended in different forms in HSE06 and r²SCAN, so part of their difference is one of structure. In HSE06's charge 0 the H is no atom or hydride, but still a proton on an anion, and each electron beyond charge +1 lies on the stack's own atoms beside it.", "HSE06": 2.11, "HISS": 2.48, "r²SCAN": 1.67}, {"member": "0.2 Å into the amorphous Al₂O₃ from interface 2, the C face, (000-1), of 4H-SiC under Al₂O₃ (started beside C7)", "note": "In HSE06 these atoms have left their sites in the clean stack, by up to 2.0 Å: in charge −1, O170 and O282. The energies and levels of such a charge include that rearrangement. In HSE06's charge 0 the H is no atom or hydride, but still a proton on an anion, and each electron beyond charge +1 lies on the stack's own atoms beside it.", "HSE06": -0.4, "HISS": -0.08, "r²SCAN": -0.95}, {"member": "0.2 Å into the amorphous Al₂O₃ from interface 2, the C face, (000-1), of 4H-SiC under Al₂O₃ (started beside O166)", "note": "In HSE06 these atoms have left their sites in the clean stack, by up to 3.3 Å: in charge +1 and −1, O166. The energies and levels of such a charge include that rearrangement. In charge −1 the atoms ended in different forms in HSE06 and r²SCAN, so part of their difference is one of structure. In HSE06's charge −1 the stack has rebonded well beyond the defect, and an atom over 5 Å away has moved by over 1 Å. Its energy and levels include that rearrangement. A cell of twice the area moves HSE06's energy of charge +1 by +0.33 eV and −1 by +0.37 eV, so the values aren't converged to better than that. ", "r²SCAN": -0.99}, {"member": "2.5 Å into the 4H-SiC from interface 2, the C face, (000-1), of 4H-SiC under Al₂O₃ (started beside C38)", "HSE06": 4.1, "HISS": 4.45, "r²SCAN": 3.7}, {"member": "4.6 Å into the 4H-SiC from interface 2, the C face, (000-1), of 4H-SiC under Al₂O₃ (started beside C69)", "note": "In charge +1 the atoms ended in different forms in HSE06 and r²SCAN, so part of their difference is one of structure.", "HSE06": 4.13, "HISS": 4.59, "r²SCAN": 3.72}]}, {"quantity": "the level +1/−1, in eV over the valence edge of 4H-SiC", "methods_and_checks": ["Plane-wave PAW DFT, with waves that fade out about a cutoff of 510 eV and end at 561, the one k-point (¼, ¼, ¼) and 0.01 eV of Gaussian smearing. The meta-GGA r²SCAN and the screened hybrid HSE06 each relaxed all the atoms, at a fixed lattice. Each cell is a periodic stack of 200 to 350 atoms or so, and a charge's images are corrected for in a model of layered dielectrics. Each charge has the lowest form that a search found near that site with the charge kept at the defect. Where a level lies outside the stack's gap, one of its charges is only metastable, and may lie several eV over a form that gives its carrier to the bands. A layer's band edges are calculated apart, in the same functional on a k-mesh, and lined up by the potential at its inner atoms. They are the bulk material's, and lack a thin layer's confinement, though a monolayer's are those of the lone sheet. A crystal's have r²SCAN's shift from spin–orbit coupling, which nothing else has, and a glass's lie in the tails of its bands. Against 10 measured levels of dangling bonds at Si and SiC under SiO₂, HSE06 was 0.58 eV off on average (28% of the gap). That failed our check, as it did no better between like cases than predicting no change. On Si its +1/0 levels were on average 0.31 eV too low (28%), and its 0/−1 levels 0.13 eV too high (12%). On SiC those of a C adatom over a second-layer C, which may not be the measured centre, were 2.01 eV too high (62%). On the hollow site, which was tried afterwards, its +1/0 level was 0.43 eV too low (13%), and its 0/−1 level 0.92 eV too high (28%). Against 46 measured levels of main-group defects in bulk crystals, placed in the middle of such stacks' channels, HSE06 gave a value for 43, and was 0.13 eV off on average (7% of the gap). That missed our marks, but beat predicting no change between like cases. Against 24 measured levels of transition metals placed likewise, HSE06 was 0.18 eV off on average (13% of the gap). That passed our check. Against 9 measured levels in insulators, which are less surely assigned, HSE06 gave a value for 7, and was 0.54 eV off on average (8% of the insulator's calculated gap), mostly too low. That missed our marks, but beat predicting no change between like cases. Against 36 measured valence offsets at insulators, HSE06 was 0.73 eV off on average (36% of their size), mostly too low. That missed our marks, but beat predicting no change between like cases. HSE06's isotropic hyperfine couplings were a median of 22% from 9 measured ones. That missed our marks, but beat predicting no change between like cases. On Al₂O₃ on 4H-SiC(0001): The disorder of so small a cell leaves a built-in field of about 0.9 V/nm in the film, in HSE06, which shifts its levels with depth."], "members": [{"member": "in charge +1, 4.0 Å into the amorphous Al₂O₃ from interface 2, the C face, (000-1), of 4H-SiC under Al₂O₃; in charge −1, 4.5 Å into the amorphous Al₂O₃ from interface 2, the C face, (000-1), of 4H-SiC under Al₂O₃ (started beside O206)", "note": "In charge +1 the atoms ended in different forms in HSE06 and r²SCAN, so part of their difference is one of structure. In HSE06's charge 0 the H is no atom or hydride, but still a proton on an anion, and each electron beyond charge +1 lies on the stack's own atoms beside it.", "HSE06": 1.79, "HISS": 2.16, "TASK": 1.2, "r²SCAN": 1.32}, {"member": "in charge +1, 0.3 Å into the amorphous Al₂O₃ from interface 2, the C face, (000-1), of 4H-SiC under Al₂O₃; in charge −1, 0.2 Å into the amorphous Al₂O₃ from interface 2, the C face, (000-1), of 4H-SiC under Al₂O₃ (started beside C7)", "note": "In HSE06 these atoms have left their sites in the clean stack, by up to 2.0 Å: in charge −1, O170 and O282. The energies and levels of such a charge include that rearrangement. In HSE06's charge 0 the H is no atom or hydride, but still a proton on an anion, and each electron beyond charge +1 lies on the stack's own atoms beside it.", "HSE06": 0.5, "HISS": 0.85, "TASK": -0.16, "r²SCAN": -0.02}, {"member": "in charge +1, 0.2 Å into the amorphous Al₂O₃ from interface 2, the C face, (000-1), of 4H-SiC under Al₂O₃; in charge −1, 0.2 Å into the amorphous Al₂O₃ from interface 2, the C face, (000-1), of 4H-SiC under Al₂O₃ (started beside O166)", "note": "In HSE06 these atoms have left their sites in the clean stack, by up to 3.3 Å: in charge +1 and −1, O166. The energies and levels of such a charge include that rearrangement. In charge −1 the atoms ended in different forms in HSE06 and r²SCAN, so part of their difference is one of structure. In HSE06's charge −1 the stack has rebonded well beyond the defect, and an atom over 5 Å away has moved by over 1 Å. Its energy and levels include that rearrangement. A cell of twice the area moves HSE06's energy of charge +1 by +0.33 eV and −1 by +0.37 eV, so the values aren't converged to better than that. ", "HSE06": 0.58, "HISS": 0.95, "TASK": -0.08, "r²SCAN": 0.05}, {"member": "in charge +1, 2.5 Å into the 4H-SiC from interface 2, the C face, (000-1), of 4H-SiC under Al₂O₃; in charge −1, 2.5 Å into the 4H-SiC from interface 2, the C face, (000-1), of 4H-SiC under Al₂O₃ (started beside C38)", "HSE06": 1.9, "HISS": 2.24, "TASK": 1.7, "r²SCAN": 1.52}, {"member": "in charge +1, 5.6 Å into the 4H-SiC from interface 2, the C face, (000-1), of 4H-SiC under Al₂O₃; in charge −1, 4.6 Å into the 4H-SiC from interface 2, the C face, (000-1), of 4H-SiC under Al₂O₃ (started beside C69)", "note": "In charge +1 the atoms ended in different forms in HSE06 and r²SCAN, so part of their difference is one of structure.", "HSE06": 1.77, "HISS": 2.12, "TASK": 1.43, "r²SCAN": 1.35}], "agreement": {"margin": 0.05, "HISS against HSE06": {"on_each_member's_sign": {"agree": 5, "disagree": 0}, "on_each_pair's_order": {"agree": 9, "disagree": 0, "too_close_to_tell": 1}, "mean_difference": 0.356, "mean_absolute_difference_as_percent_of_the_mean_size": 27.2, "mean_absolute_difference_in_changes_between_members_as_percent_of_their_mean_size": 2.0}, "TASK against HSE06": {"on_each_member's_sign": {"agree": 3, "disagree": 2}, "on_each_pair's_order": {"agree": 9, "disagree": 0, "too_close_to_tell": 1}, "mean_difference": -0.49, "mean_absolute_difference_as_percent_of_the_mean_size": 37.5, "mean_absolute_difference_in_changes_between_members_as_percent_of_their_mean_size": 30.9}, "r²SCAN against HSE06": {"on_each_member's_sign": {"agree": 3, "disagree": 0, "too_close_to_tell": 2}, "on_each_pair's_order": {"agree": 9, "disagree": 0, "too_close_to_tell": 1}, "mean_difference": -0.464, "mean_absolute_difference_as_percent_of_the_mean_size": 35.5, "mean_absolute_difference_in_changes_between_members_as_percent_of_their_mean_size": 10.0}}}, {"quantity": "the level 0/−1, in eV over the valence edge of 4H-SiC", "methods_and_checks": ["Plane-wave PAW DFT, with waves that fade out about a cutoff of 510 eV and end at 561, the one k-point (¼, ¼, ¼) and 0.01 eV of Gaussian smearing. The meta-GGA r²SCAN and the screened hybrid HSE06 each relaxed all the atoms, at a fixed lattice. Each cell is a periodic stack of 200 to 350 atoms or so, and a charge's images are corrected for in a model of layered dielectrics. Each charge has the lowest form that a search found near that site with the charge kept at the defect. Where a level lies outside the stack's gap, one of its charges is only metastable, and may lie several eV over a form that gives its carrier to the bands. A layer's band edges are calculated apart, in the same functional on a k-mesh, and lined up by the potential at its inner atoms. They are the bulk material's, and lack a thin layer's confinement, though a monolayer's are those of the lone sheet. A crystal's have r²SCAN's shift from spin–orbit coupling, which nothing else has, and a glass's lie in the tails of its bands. Against 10 measured levels of dangling bonds at Si and SiC under SiO₂, HSE06 was 0.58 eV off on average (28% of the gap). That failed our check, as it did no better between like cases than predicting no change. On Si its +1/0 levels were on average 0.31 eV too low (28%), and its 0/−1 levels 0.13 eV too high (12%). On SiC those of a C adatom over a second-layer C, which may not be the measured centre, were 2.01 eV too high (62%). On the hollow site, which was tried afterwards, its +1/0 level was 0.43 eV too low (13%), and its 0/−1 level 0.92 eV too high (28%). Against 46 measured levels of main-group defects in bulk crystals, placed in the middle of such stacks' channels, HSE06 gave a value for 43, and was 0.13 eV off on average (7% of the gap). That missed our marks, but beat predicting no change between like cases. Against 24 measured levels of transition metals placed likewise, HSE06 was 0.18 eV off on average (13% of the gap). That passed our check. Against 9 measured levels in insulators, which are less surely assigned, HSE06 gave a value for 7, and was 0.54 eV off on average (8% of the insulator's calculated gap), mostly too low. That missed our marks, but beat predicting no change between like cases. Against 36 measured valence offsets at insulators, HSE06 was 0.73 eV off on average (36% of their size), mostly too low. That missed our marks, but beat predicting no change between like cases. HSE06's isotropic hyperfine couplings were a median of 22% from 9 measured ones. That missed our marks, but beat predicting no change between like cases. On Al₂O₃ on 4H-SiC(0001): The disorder of so small a cell leaves a built-in field of about 0.9 V/nm in the film, in HSE06, which shifts its levels with depth."], "members": [{"member": "in charge 0, 2.4 Å into the amorphous Al₂O₃ from interface 2, the C face, (000-1), of 4H-SiC under Al₂O₃; in charge −1, 4.5 Å into the amorphous Al₂O₃ from interface 2, the C face, (000-1), of 4H-SiC under Al₂O₃ (started beside O206)", "note": "In HSE06 these two charges are never the lowest together. In charge +1 the atoms ended in different forms in HSE06 and r²SCAN, so part of their difference is one of structure. In HSE06's charge 0 the H is no atom or hydride, but still a proton on an anion, and each electron beyond charge +1 lies on the stack's own atoms beside it.", "HSE06": -0.32, "HISS": -0.01, "TASK": -1.66, "r²SCAN": -0.88}, {"member": "in charge 0, 0.4 Å into the amorphous Al₂O₃ from interface 2, the C face, (000-1), of 4H-SiC under Al₂O₃; in charge −1, 0.2 Å into the amorphous Al₂O₃ from interface 2, the C face, (000-1), of 4H-SiC under Al₂O₃ (started beside C7)", "note": "In HSE06 these two charges are never the lowest together. In HSE06 these atoms have left their sites in the clean stack, by up to 2.0 Å: in charge −1, O170 and O282. The energies and levels of such a charge include that rearrangement. In HSE06's charge 0 the H is no atom or hydride, but still a proton on an anion, and each electron beyond charge +1 lies on the stack's own atoms beside it.", "HSE06": -1.43, "HISS": -1.11, "TASK": -2.15, "r²SCAN": -1.8}, {"member": "in charge 0, 2.5 Å into the 4H-SiC from interface 2, the C face, (000-1), of 4H-SiC under Al₂O₃; in charge −1, 2.5 Å into the 4H-SiC from interface 2, the C face, (000-1), of 4H-SiC under Al₂O₃ (started beside C38)", "note": "In HSE06 these two charges are never the lowest together.", "HSE06": 1.81, "HISS": 2.15, "TASK": 1.66, "r²SCAN": 1.51}, {"member": "in charge 0, 5.1 Å into the 4H-SiC from interface 2, the C face, (000-1), of 4H-SiC under Al₂O₃; in charge −1, 4.6 Å into the 4H-SiC from interface 2, the C face, (000-1), of 4H-SiC under Al₂O₃ (started beside C69)", "note": "In HSE06 these two charges are never the lowest together. In charge +1 the atoms ended in different forms in HSE06 and r²SCAN, so part of their difference is one of structure.", "HSE06": 1.24, "HISS": 1.61, "TASK": 0.79, "r²SCAN": 0.94}], "agreement": {"margin": 0.05, "HISS against HSE06": {"on_each_member's_sign": {"agree": 3, "disagree": 0, "too_close_to_tell": 1}, "on_each_pair's_order": {"agree": 6, "disagree": 0}, "mean_difference": 0.335, "mean_absolute_difference_as_percent_of_the_mean_size": 27.9, "mean_absolute_difference_in_changes_between_members_as_percent_of_their_mean_size": 1.8}, "TASK against HSE06": {"on_each_member's_sign": {"agree": 4, "disagree": 0}, "on_each_pair's_order": {"agree": 6, "disagree": 0}, "mean_difference": -0.665, "mean_absolute_difference_as_percent_of_the_mean_size": 55.4, "mean_absolute_difference_in_changes_between_members_as_percent_of_their_mean_size": 34.0}, "r²SCAN against HSE06": {"on_each_member's_sign": {"agree": 4, "disagree": 0}, "on_each_pair's_order": {"agree": 6, "disagree": 0}, "mean_difference": -0.383, "mean_absolute_difference_as_percent_of_the_mean_size": 31.9, "mean_absolute_difference_in_changes_between_members_as_percent_of_their_mean_size": 7.5}}}, {"quantity": "the level +1/0, in eV over the valence edge of 4H-SiC", "methods_and_checks": ["Plane-wave PAW DFT, with waves that fade out about a cutoff of 510 eV and end at 561, the one k-point (¼, ¼, ¼) and 0.01 eV of Gaussian smearing. The meta-GGA r²SCAN and the screened hybrid HSE06 each relaxed all the atoms, at a fixed lattice. Each cell is a periodic stack of 200 to 350 atoms or so, and a charge's images are corrected for in a model of layered dielectrics. Each charge has the lowest form that a search found near that site with the charge kept at the defect. Where a level lies outside the stack's gap, one of its charges is only metastable, and may lie several eV over a form that gives its carrier to the bands. A layer's band edges are calculated apart, in the same functional on a k-mesh, and lined up by the potential at its inner atoms. They are the bulk material's, and lack a thin layer's confinement, though a monolayer's are those of the lone sheet. A crystal's have r²SCAN's shift from spin–orbit coupling, which nothing else has, and a glass's lie in the tails of its bands. Against 10 measured levels of dangling bonds at Si and SiC under SiO₂, HSE06 was 0.58 eV off on average (28% of the gap). That failed our check, as it did no better between like cases than predicting no change. On Si its +1/0 levels were on average 0.31 eV too low (28%), and its 0/−1 levels 0.13 eV too high (12%). On SiC those of a C adatom over a second-layer C, which may not be the measured centre, were 2.01 eV too high (62%). On the hollow site, which was tried afterwards, its +1/0 level was 0.43 eV too low (13%), and its 0/−1 level 0.92 eV too high (28%). Against 46 measured levels of main-group defects in bulk crystals, placed in the middle of such stacks' channels, HSE06 gave a value for 43, and was 0.13 eV off on average (7% of the gap). That missed our marks, but beat predicting no change between like cases. Against 24 measured levels of transition metals placed likewise, HSE06 was 0.18 eV off on average (13% of the gap). That passed our check. Against 9 measured levels in insulators, which are less surely assigned, HSE06 gave a value for 7, and was 0.54 eV off on average (8% of the insulator's calculated gap), mostly too low. That missed our marks, but beat predicting no change between like cases. Against 36 measured valence offsets at insulators, HSE06 was 0.73 eV off on average (36% of their size), mostly too low. That missed our marks, but beat predicting no change between like cases. HSE06's isotropic hyperfine couplings were a median of 22% from 9 measured ones. That missed our marks, but beat predicting no change between like cases. On Al₂O₃ on 4H-SiC(0001): The disorder of so small a cell leaves a built-in field of about 0.9 V/nm in the film, in HSE06, which shifts its levels with depth."], "members": [{"member": "in charge +1, 4.0 Å into the amorphous Al₂O₃ from interface 2, the C face, (000-1), of 4H-SiC under Al₂O₃; in charge 0, 2.4 Å into the amorphous Al₂O₃ from interface 2, the C face, (000-1), of 4H-SiC under Al₂O₃ (started beside O206)", "note": "In HSE06 these two charges are never the lowest together. In charge +1 the atoms ended in different forms in HSE06 and r²SCAN, so part of their difference is one of structure. In HSE06's charge 0 the H is no atom or hydride, but still a proton on an anion, and each electron beyond charge +1 lies on the stack's own atoms beside it.", "HSE06": 3.89, "HISS": 4.33, "TASK": 4.06, "r²SCAN": 3.51}, {"member": "in charge +1, 0.3 Å into the amorphous Al₂O₃ from interface 2, the C face, (000-1), of 4H-SiC under Al₂O₃; in charge 0, 0.4 Å into the amorphous Al₂O₃ from interface 2, the C face, (000-1), of 4H-SiC under Al₂O₃ (started beside C7)", "note": "In HSE06 these two charges are never the lowest together. In HSE06 these atoms have left their sites in the clean stack, by up to 2.0 Å: in charge −1, O170 and O282. The energies and levels of such a charge include that rearrangement. In HSE06's charge 0 the H is no atom or hydride, but still a proton on an anion, and each electron beyond charge +1 lies on the stack's own atoms beside it.", "HSE06": 2.43, "HISS": 2.8, "TASK": 1.84, "r²SCAN": 1.76}, {"member": "in charge +1, 2.5 Å into the 4H-SiC from interface 2, the C face, (000-1), of 4H-SiC under Al₂O₃; in charge 0, 2.5 Å into the 4H-SiC from interface 2, the C face, (000-1), of 4H-SiC under Al₂O₃ (started beside C38)", "note": "In HSE06 these two charges are never the lowest together.", "HSE06": 2.0, "HISS": 2.33, "TASK": 1.74, "r²SCAN": 1.52}, {"member": "in charge +1, 5.6 Å into the 4H-SiC from interface 2, the C face, (000-1), of 4H-SiC under Al₂O₃; in charge 0, 5.1 Å into the 4H-SiC from interface 2, the C face, (000-1), of 4H-SiC under Al₂O₃ (started beside C69)", "note": "In HSE06 these two charges are never the lowest together. In charge +1 the atoms ended in different forms in HSE06 and r²SCAN, so part of their difference is one of structure.", "HSE06": 2.3, "HISS": 2.63, "TASK": 2.08, "r²SCAN": 1.76}], "agreement": {"margin": 0.05, "HISS against HSE06": {"on_each_member's_sign": {"agree": 4, "disagree": 0}, "on_each_pair's_order": {"agree": 6, "disagree": 0}, "mean_difference": 0.367, "mean_absolute_difference_as_percent_of_the_mean_size": 13.8, "mean_absolute_difference_in_changes_between_members_as_percent_of_their_mean_size": 6.4}, "TASK against HSE06": {"on_each_member's_sign": {"agree": 4, "disagree": 0}, "on_each_pair's_order": {"agree": 5, "disagree": 1}, "mean_difference": -0.225, "mean_absolute_difference_as_percent_of_the_mean_size": 11.7, "mean_absolute_difference_in_changes_between_members_as_percent_of_their_mean_size": 40.0}, "r²SCAN against HSE06": {"on_each_member's_sign": {"agree": 4, "disagree": 0}, "on_each_pair's_order": {"agree": 5, "disagree": 0, "too_close_to_tell": 1}, "mean_difference": -0.518, "mean_absolute_difference_as_percent_of_the_mean_size": 19.5, "mean_absolute_difference_in_changes_between_members_as_percent_of_their_mean_size": 16.0}}}, {"quantity": "the formation energy of charge 0, in eV, with atoms exchanged with their elements", "methods_and_checks": ["Plane-wave PAW DFT, with waves that fade out about a cutoff of 510 eV and end at 561, the one k-point (¼, ¼, ¼) and 0.01 eV of Gaussian smearing. The meta-GGA r²SCAN and the screened hybrid HSE06 each relaxed all the atoms, at a fixed lattice. Each cell is a periodic stack of 200 to 350 atoms or so, and a charge's images are corrected for in a model of layered dielectrics. Each charge has the lowest form that a search found near that site with the charge kept at the defect. Where a level lies outside the stack's gap, one of its charges is only metastable, and may lie several eV over a form that gives its carrier to the bands. A layer's band edges are calculated apart, in the same functional on a k-mesh, and lined up by the potential at its inner atoms. They are the bulk material's, and lack a thin layer's confinement, though a monolayer's are those of the lone sheet. A crystal's have r²SCAN's shift from spin–orbit coupling, which nothing else has, and a glass's lie in the tails of its bands. Against 10 measured levels of dangling bonds at Si and SiC under SiO₂, HSE06 was 0.58 eV off on average (28% of the gap). That failed our check, as it did no better between like cases than predicting no change. On Si its +1/0 levels were on average 0.31 eV too low (28%), and its 0/−1 levels 0.13 eV too high (12%). On SiC those of a C adatom over a second-layer C, which may not be the measured centre, were 2.01 eV too high (62%). On the hollow site, which was tried afterwards, its +1/0 level was 0.43 eV too low (13%), and its 0/−1 level 0.92 eV too high (28%). Against 46 measured levels of main-group defects in bulk crystals, placed in the middle of such stacks' channels, HSE06 gave a value for 43, and was 0.13 eV off on average (7% of the gap). That missed our marks, but beat predicting no change between like cases. Against 24 measured levels of transition metals placed likewise, HSE06 was 0.18 eV off on average (13% of the gap). That passed our check. Against 9 measured levels in insulators, which are less surely assigned, HSE06 gave a value for 7, and was 0.54 eV off on average (8% of the insulator's calculated gap), mostly too low. That missed our marks, but beat predicting no change between like cases. Against 36 measured valence offsets at insulators, HSE06 was 0.73 eV off on average (36% of their size), mostly too low. That missed our marks, but beat predicting no change between like cases. HSE06's isotropic hyperfine couplings were a median of 22% from 9 measured ones. That missed our marks, but beat predicting no change between like cases. On Al₂O₃ on 4H-SiC(0001): The disorder of so small a cell leaves a built-in field of about 0.9 V/nm in the film, in HSE06, which shifts its levels with depth."], "members": [{"member": "2.4 Å into the amorphous Al₂O₃ from interface 2, the C face, (000-1), of 4H-SiC under Al₂O₃ (started beside O206)", "note": "In charge +1 the atoms ended in different forms in HSE06 and r²SCAN, so part of their difference is one of structure. In HSE06's charge 0 the H is no atom or hydride, but still a proton on an anion, and each electron beyond charge +1 lies on the stack's own atoms beside it.", "HSE06": 2.43, "HISS": 2.5, "r²SCAN": 2.55}, {"member": "0.4 Å into the amorphous Al₂O₃ from interface 2, the C face, (000-1), of 4H-SiC under Al₂O₃ (started beside C7)", "note": "In HSE06 these atoms have left their sites in the clean stack, by up to 2.0 Å: in charge −1, O170 and O282. The energies and levels of such a charge include that rearrangement. In HSE06's charge 0 the H is no atom or hydride, but still a proton on an anion, and each electron beyond charge +1 lies on the stack's own atoms beside it.", "HSE06": 1.03, "HISS": 1.03, "r²SCAN": 0.85}, {"member": "2.5 Å into the 4H-SiC from interface 2, the C face, (000-1), of 4H-SiC under Al₂O₃ (started beside C38)", "HSE06": 2.29, "HISS": 2.3, "r²SCAN": 2.18}, {"member": "5.1 Å into the 4H-SiC from interface 2, the C face, (000-1), of 4H-SiC under Al₂O₃ (started beside C69)", "note": "In charge +1 the atoms ended in different forms in HSE06 and r²SCAN, so part of their difference is one of structure.", "HSE06": 2.89, "HISS": 2.97, "r²SCAN": 2.78}], "agreement": {"margin": 0.05, "all methods": {"on_each_member's_sign": {"agree": 4, "disagree": 0}, "on_each_pair's_order": {"agree": 6, "disagree": 0}}, "HISS against HSE06": {"on_each_member's_sign": {"agree": 4, "disagree": 0}, "on_each_pair's_order": {"agree": 6, "disagree": 0}, "mean_difference": 0.04, "mean_absolute_difference_as_percent_of_the_mean_size": 1.9, "mean_absolute_difference_in_changes_between_members_as_percent_of_their_mean_size": 5.2}, "r²SCAN against HSE06": {"on_each_member's_sign": {"agree": 4, "disagree": 0}, "on_each_pair's_order": {"agree": 6, "disagree": 0}, "mean_difference": -0.07, "mean_absolute_difference_as_percent_of_the_mean_size": 6.0, "mean_absolute_difference_in_changes_between_members_as_percent_of_their_mean_size": 15.7}}}]}